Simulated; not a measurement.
{"formula": "Rb2Sb4O11", "space_group": "C2/m", "property": "Mössbauer parameters", "of": {"nucleus": "121Sb"}, "method": {"name": "r²SCAN", "program": "dft", "known_error": "In our tests its isomer shifts missed 16 measured ones by 0.5 mm/s on average, and its quadrupole couplings missed 83 measured ones of various elements, three of them Sb's, by 10% in the median."}, "notes": ["The parameters are for atoms at rest. Velocities are for the γ ray of 37.13 keV. The coupling is eQVzz, for the ground level's tabulated quadrupole moment Q of −543 mb (Stone, IAEA, INDC(NDS)-0833, 2021). A site's number counts its element's sites in the structure's order.", "The isomer shift is against InSb, from the density at the nucleus by a straight line that is fitted to the measured shifts of 16 sites. In our tests that line put InSb itself at +0.47 mm/s, and not at zero. How well it ranks similar crystals hasn't been tested.", "Spin–orbit coupling is left out, which can move the gradients at and beside Sb. In our tests it moved some heavy elements' by next to nothing, and Bi's in Bi₂Se₃ by over half.", "The remaining notes are on the crystal's structure and ground state.", "The gap in r²SCAN is typically 20 to 30% too narrow, by our tests."], "structure": {"cell": {"a": 19.616, "b": 7.604, "c": 7.243, "beta": 95.33}, "sites": [["Rb", "4i", 0.0092, 0, 0.2558], ["Rb", "4i", 0.2359, 0, 0.0075], ["Sb", "4i", 0.4243, 0, 0.383], ["Sb", "4i", 0.4284, 0, 0.9016], ["Sb", "8j", 0.1745, 0.2431, 0.4366], ["O", "4g", 0, 0.3295, 0], ["O", "4i", 0.1609, 0, 0.3608], ["O", "4i", 0.3333, 0, 0.4902], ["O", "4i", 0.3832, 0, 0.1322], ["O", "4i", 0.4768, 0, 0.6547], ["O", "8j", 0.0888, 0.2462, 0.5699], ["O", "8j", 0.1285, 0.3032, 0.1913], ["O", "8j", 0.2366, 0.213, 0.6663]], "relaxed_in": "r²SCAN", "starting_structure": "a measured one from the Crystallography Open Database"}, "values": {"sites": {"Sb1": {"isomer_shift_mm_per_s": 7.8, "quadrupole_coupling_mm_per_s": 3.7, "Vzz_1e21_V_per_m2": -8.44, "asymmetry": 0.41, "Vzz_axis": "along b"}, "Sb2": {"isomer_shift_mm_per_s": 8.16, "quadrupole_coupling_mm_per_s": -5.34, "Vzz_1e21_V_per_m2": 12.2, "asymmetry": 0.29, "Vzz_axis": "towards a neighbouring O"}, "Sb3": {"isomer_shift_mm_per_s": 8.18, "quadrupole_coupling_mm_per_s": -3.13, "Vzz_1e21_V_per_m2": 7.14, "asymmetry": 0.79, "Vzz_axis": "towards a neighbouring O"}}, "mean_isomer_shift_mm_per_s": 8.08}, "ground_state": {"method": "r²SCAN", "program": "dft", "energy_above_hull_meV_per_atom": 0, "magnetic_order": "none"}, "notes_on_the_results": {"notes": ["By Löwdin's projections, Sb1's valence shell holds 1.00 s and 1.75 p electrons, of which the p orbital along the axis of Vzz holds 0.59 electrons, and the two across it 0.58 each on average; Sb2's valence shell holds 0.98 s and 1.76 p electrons, of which the p orbital along the axis of Vzz holds 0.59 electrons, and the two across it 0.59 each on average; Sb3's valence shell holds 0.98 s and 1.76 p electrons, of which the p orbital along the axis of Vzz holds 0.58 electrons, and the two across it 0.59 each on average. These counts move charge from anions to cations, so they compare only between sites with like neighbours, and to about 0.03 electron. In our tests an imbalance of under 0.2 electron followed the gradient poorly. In a few test crystals an s electron was worth about −19 mm/s of shift, and a p electron +1."]}, "run_times": {"this_property": ["r²SCAN single point with electric field gradients (34 atoms, 75 k-points): 18 s on 16 vCPUs (AMD EPYC).", "r²SCAN single point (34 atoms, 75 k-points): 26 s on 16 vCPUs (AMD EPYC).", "Together these used 12 vCPU-minutes."]}}